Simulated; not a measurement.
{"formula": "Tm3Sb", "space_group": "P4_2/n", "property": "Mössbauer parameters", "of": {"nucleus": "121Sb"}, "method": {"name": "r²SCAN+rVV10", "program": "our DFT code", "known_error": "In our tests its isomer shifts missed 16 measured ones by 0.5 mm/s on average, and its quadrupole couplings missed 83 measured ones of various elements, three of them Sb's, by 10% in the median."}, "notes": ["The parameters are for atoms at rest. Velocities are for the γ ray of 37.13 keV. The coupling is eQVzz, for the ground level's tabulated quadrupole moment Q of −543 mb (Stone, IAEA, INDC(NDS)-0833, 2021).", "The hyperfine field rests on the calculated magnetic order, leaves out its orbital and dipolar parts, and isn't given as a value. At Sb in Pd₂MnSb it was 15% too large (Phys. Rev. C 13, OSTI 7362589).", "The isomer shift is against InSb, from the density at the nucleus by a straight line that is fitted to the measured shifts of 16 sites. In our tests that line put InSb itself at +0.47 mm/s, and not at zero. How well it ranks similar crystals hasn't been tested. Any hyperfine field from the 4f moments of Tm is left out.", "Spin–orbit coupling is left out, which can move the gradients at and beside Sb. In our tests it moved some heavy elements' by next to nothing, and Bi's in Bi₂Se₃ by over half.", "The gradients are those of the magnetic state, whose order, uneven filling of the orbitals or slight distortion can give a site a gradient or an asymmetry that the structure's symmetry forbids.", "The remaining notes are on the crystal's structure and ground state.", "Tm is calculated as trivalent, with its 4f electrons held in the core, so their moment and levels are left out. Its PAW file is pslibrary's, regenerated with an added f projector that was set by agreement with VASP.", "The ground state's values with spin–orbit coupling are our DFT code's without it, plus the changes that VASP finds in r²SCAN, since our DFT code can't add it with our PAW files that hold 4f electrons in the core."], "caution": "The crystal's structure or ground state is in some doubt; see the notes after the results.", "values": {"sites": {"Sb": {"isomer_shift_mm_per_s": 2.0, "quadrupole_coupling_mm_per_s": 1.23, "Vzz_1e21_V_per_m2": -2.8, "asymmetry": 0.3, "Vzz_axis": "at 18° to its shortest bond (to Tm)", "contact_hyperfine_field_T": null}}}, "structure": {"origin_choice": 2, "cell": {"a": 12.103, "c": 6.058}, "sites": [["Tm", "8g", 0.0343, 0.5731, 0.2345], ["Tm", "8g", 0.1046, 0.2199, 0.0376], ["Tm", "8g", 0.1413, 0.6661, 0.7127], ["Sb", "8g", 0.0504, 0.2084, 0.5419]], "relaxed_in": "r²SCAN+rVV10", "starting_structure": "a measured one from the Crystallography Open Database"}, "ground_state": {"method": "r²SCAN+rVV10", "program": "our DFT code", "energy_above_hull_meV_per_atom": 11, "magnetic_order_without_4f_moments": "ferromagnetic", "kind_of_order_is_decided_in_this_method": false}, "notes_on_the_results": {"notes": ["At Sb the calculation gives a contact hyperfine field of −0.5 T, counted as positive along the crystal's net spin moment.", "By Löwdin's projections, Sb's valence shell holds 1.43 s and 3.83 p electrons, of which the p orbital along the axis of Vzz holds 1.29 electrons, and the two across it 1.27 each on average. These counts move charge from anions to cations, so they compare only between sites with like neighbours, and to about 0.03 electron. In our tests an imbalance of under 0.2 electron followed the gradient poorly. In a few test crystals an s electron was worth about −19 mm/s of shift, and a p electron +1.", "The remaining notes are on the crystal's structure and ground state.", "The magnetic order is undecided, since a rougher run with opposed spins, which are slight within the atomic spheres, ended near or below parallel spins and wasn't followed up. DFT often gives a metal weak moments, outside its 4f shells, that the real one lacks, so this one's may not be real. In the real crystal, ordered 4f spins can induce such weak moments, and set their order."]}, "run_times": {"this_property": ["Our DFT code, r²SCAN+rVV10 single point with electric field gradients, 2 runs (32 atoms, spin-polarised): 2.0 min (72 k-points) and 3.3 min (108 k-points) on 16 vCPUs.", "Our DFT code, r²SCAN+rVV10 single point (32 atoms, 108 k-points, spin-polarised): 3.4 min on 16 vCPUs (AMD EPYC).", "Together these used 2.3 vCPU-hours."]}}